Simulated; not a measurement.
{"formula": "Ni3Pt7", "space_group": "C2/m", "property": "magnetic ground state among collinear orders", "method": {"name": "r²SCAN", "program": "dft", "known_error": "On metals of V to Ni other than oxides and halides in our tests, it told rightly whether a magnet has a net moment or is an antiferromagnet in 82 of 96, made strong magnets' net moments 14% too large on average, and gave moments to 13 of 22 that have no magnetic order. Its competing phases and elements may have used one too. Put on one zero, their energies agreed within 0.13 meV per atom in nine of ten, but about one magnetic run in fifty ended in another state."}, "notes": ["The moments are spins alone, and a site's is that within a sphere whose radius is about 0.4 of its atom's shortest bond.", "A label such as Ni1 counts that element's sites, in the structure's order.", "The values with spin–orbit coupling rest on a further run, with no atom moved and the spins started along c. All the others leave it out.", "Moments that are too large can reverse the polarisation's sign, as they do in iron.", "In our tests r²SCAN made most magnetic metals' net moments too large, a few by over half. A weak moment can be several times too large, and even a large one may not be real."], "caution": "Some of these results are doubtful; see the notes after them.", "structure": {"cell": {"a": 13.837, "b": 3.852, "c": 5.409, "beta": 101.96}, "sites": [["Ni", "2a", 0, 0, 0], ["Ni", "4i", 0.2, 0, 0.6044], ["Pt", "2c", 0, 0, 0.5], ["Pt", "4i", 0.2031, 0, 0.1123], ["Pt", "4i", 0.3928, 0, 0.6833], ["Pt", "4i", 0.4038, 0, 0.1889]], "relaxed_in": "r²SCAN", "starting_structure": "a calculated one from the Alexandria database"}, "values": {"magnetic_order": "ferromagnetic", "kind_of_order_is_decided_in_this_method": true, "net_moment_μB_per_formula_unit": 4.86, "magnetisation_T": 0.4, "site_moments_μB": {"Ni1": 1.06, "Ni2": 1.04, "Pt1": 0.26, "Pt2": 0.31, "Pt3": 0.31, "Pt4": 0.25}, "spin_polarisation_at_fermi_level_percent": -30, "with_spin_orbit": {"sizes_of_spin_moments_μB": {"Ni": 0.99, "Pt": 0.27}, "net_spin_moment_μB_per_formula_unit": 4.59}, "without_it_on_the_same_k_points": {"sizes_of_spin_moments_μB": {"Ni": 1.03, "Pt": 0.28}, "net_spin_moment_μB_per_formula_unit": 4.79}, "list_of_orders": [{"order": "parallel spins", "energy_meV_per_magnetic_atom": 0}, {"order": "spins opposed in all of the Ni2–Ni2 pairs at 2.75 Å, half of the Ni1–Ni2 pairs at 3.82 Å and none at 4.67 Å", "energy_meV_per_magnetic_atom": 30}, {"order": "spins opposed in all of the Ni2–Ni2 pairs at 2.75 Å, none of the Ni1–Ni2 pairs at 3.82 Å and all at 4.67 Å", "energy_meV_per_magnetic_atom": 34}]}, "ground_state": {"method": "r²SCAN", "program": "dft", "energy_above_hull_meV_per_atom": 22}, "notes_on_the_results": {"notes": ["By their coarse meshes of k-points, the list's energies can be several meV off.", "The polarisation is averaged over about 0.1 eV, and is negative since it favours the minority spin.", "This is the lowest state found from 13 collinear starts. The list's distances and energies, per Ni, are from rougher runs with fewer k-points, on the structure relaxed from parallel spins. With the two compared states relaxed and with the full k-points, the best other state lies 27 meV per Ni higher. The list leaves out further states, from +34 up."]}}